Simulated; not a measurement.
{"formula": "La2CuPtO6", "space_group": "C2/m", "property": "relaxed structure and formation energy", "method": {"name": "r²SCAN", "program": "dft", "known_error": "On oxides and halides in our tests, it missed measured formation enthalpies by 0.07 eV per atom and volumes by 1% on average. Its competing phases and elements may have used any of our builds. Put on one zero, their energies agreed within 0.13 meV per atom in nine of ten, but about one magnetic run in fifty ended in another state."}, "notes": ["The values with spin–orbit coupling rest on a further run, with no atom moved and the spins started along c. All the others leave it out.", "The hull is built from a list of measured and predicted phases of these elements, in the same method. Most of those were relaxed by a learned potential and then loosely by DFT, which in a few left the potential's cell as it was.", "In our tests the cohesive energies of 22 transition metals missed by 0.4 eV per atom on average, and a compound carries its elements' errors in proportion.", "A label such as O1 counts that element's sites, in the structure's order.", "The formation energy is relative to double hcp La, fcc Cu, fcc Pt and O₂ molecules.", "r²SCAN binds monovalent Cu in oxides too weakly against divalent Cu and the metal, by about 0.1 eV for each Cu atom in our test against measurement. So it makes Cu₂O unstable against CuO and Cu, though the real one is stable.", "Its gap is called direct or indirect in the zone of the magnetic cell, which is twice as large as the crystal's primitive cell and folds its bands.", "r²SCAN can choose the wrong magnetic order, or give one to a crystal that really has none."], "caution": "Some of these results are doubtful; see the notes after them.", "structure": {"cell": {"a": 9.973, "b": 5.401, "c": 5.534, "beta": 122.23}, "sites": [["La", "4i", 0.2525, 0, 0.7655], ["Cu", "2a", 0, 0, 0], ["Pt", "2d", 0, 0.5, 0.5], ["O", "4i", 0.2644, 0, 0.3511], ["O", "8j", 0.0581, 0.2491, 0.813]], "relaxed_in": "r²SCAN", "before_relaxation": {"source": "a calculated one from the Alexandria database", "space_group": "C2/m", "cell": {"a": 10.199, "b": 5.43, "c": 5.551, "beta": 121.79}, "sites": [["La", "4i", 0.252, 0, 0.7676], ["Cu", "2a", 0, 0, 0], ["Pt", "2d", 0, 0.5, 0.5], ["O", "4i", 0.2683, 0, 0.3612], ["O", "8j", 0.0645, 0.2484, 0.8197]]}}, "values": {"formation_energy_eV_per_atom": -2.253, "energy_above_hull_meV_per_atom": 15, "cohesive_energy_eV_per_atom": 5.7, "band_gap_eV": 0.93, "gap_is_direct": false, "least_direct_gap_eV": 0.99, "density_g_per_cm3": 8.33, "volume_Å3_per_atom": 12.61, "magnetic_order": "antiferromagnetic", "kind_of_order_is_decided_in_this_method": true, "net_moment_μB_per_formula_unit": 0.0, "formation_energy_with_spin_orbit_eV_per_atom": -2.262, "band_gap_with_spin_orbit_eV": 0.9, "dimensions_of_bonding": 3, "is_polar": false, "nearest_neighbours_Å": {"Cu–O": 1.96, "Pt–O": 2.03, "La–O": 2.36}, "neighbours": {"La": "7 O at 2.36 to 2.76 Å [3 more O at 3.18 to 3.22 Å]", "Cu": "6 O (4 at 1.96 and 2 at 2.29 Å) [CuO₆ octahedron, uneven bonds, angles 85 to 95°]", "Pt": "6 O at 2.03 Å [PtO₆ octahedron, angles 84 to 96°]", "O1": "1 Pt at 2.03 Å, 1 Cu at 2.29 Å and 3 La (1 at 2.36 and 2 at 2.76 Å)", "O2": "1 Cu at 1.96 Å, 1 Pt at 2.03 Å (Cu–O–Pt 152°) and 2 La at 2.48 and 2.49 Å"}, "shortest_distances_of_other_pairs_Å": {"La–Cu": 3.39, "La–Pt": 3.44, "La–La": 3.76, "Cu–Pt": 3.87}, "lowest_mixture_of_other_formulas": [{"formula": "LaCu2O4", "space_group": "C2/c", "share_of_atoms": 0.35, "formation_energy_eV_per_atom": -1.852, "structure_is_from": "the Materials Project"}, {"formula": "La5Pt2O12", "space_group": "C2/m", "share_of_atoms": 0.317, "formation_energy_eV_per_atom": -2.721, "structure_is_from": "Alexandria"}, {"formula": "La2Pt2O5", "space_group": "P4_2/m", "share_of_atoms": 0.171, "formation_energy_eV_per_atom": -2.38, "structure_is_by_analogy": true}, {"formula": "La3Pt3O11", "space_group": "Pn-3", "share_of_atoms": 0.162, "formation_energy_eV_per_atom": -2.091, "structure_is_from": "the Materials Project"}], "energy_above_that_mixture_meV_per_atom": 4}, "notes_on_the_results": {"notes": ["DFT reaches this structure both by itself and after a learned potential has taken the relaxation's first steps. No distortion of lower symmetry was looked for, except any that an order of spins or orbitals brings, so the crystal may be unstable against one.", "Through its 7 O, La shares edges with 4 La, 3 Cu and 3 Pt, and corners with 2 La, 1 Cu and 1 Pt. Through its 6 O, Cu shares edges with 6 La, and corners with 2 La and 6 Pt. Through its 6 O, Pt shares edges with 6 La, and corners with 2 La and 6 Cu.", "The crystal lies 15 meV per atom above another structure of this formula, one built by analogy with a form of La₂CuSnO₆, in space group P2_1/m. That structure has a formation energy of −2.267 eV per atom and 12.6 Å³ per atom, and is listed with 40 atoms in its primitive cell. On its own mesh of k-points, that structure's gap is 0.8 eV in r²SCAN (a full calculation may find another magnetic order, and a gap that differs by about 1 eV).", "Without a U, the gap in r²SCAN of a compound with moments on an open d shell can be several times too narrow."]}, "run_times": {"relaxation_and_ground_state": ["The learned potential PET-MAD, first guess at the structure, which DFT may not use (10 atoms): 12 s on 4 vCPUs (AMD EPYC).", "r²SCAN single point, 8 runs (10 atoms): from 8 s (144 k-points, light settings) to 15 s (6×6×6 k-mesh, spin-polarised, light settings) on 4 vCPUs (AMD EPYC), summing to 94 s.", "r²SCAN single point, 12 runs (spin-polarised): from 5 s (10 atoms, 240 k-points, light settings) to 42 s (40 atoms, 60 k-points, light settings) on 16 vCPUs (AMD EPYC), summing to 3.1 min.", "r²SCAN relaxation, 4 runs (spin-polarised): from 9 s (10 atoms, 144 k-points, 2 steps) to 37 s (20 atoms, 192 k-points, 5 steps) on 16 vCPUs (AMD EPYC), summing to 78 s.", "r²SCAN single point with band energies, 3 runs (20 atoms, spin-polarised): from 10 s (64 k-points, bands at 14 k-points) to 52 s (192 k-points, bands at 155 k-points) on 16 vCPUs (AMD EPYC), summing to 88 s.", "r²SCAN+SOC single point with band energies (20 atoms, 64 k-points, bands at 14 k-points): 36 s on 16 vCPUs (AMD EPYC).", "Together these used 1.8 vCPU-hours."]}}